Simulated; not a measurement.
{"formula": "HfAuGa", "space_group": "F-43m", "property": "phonon spectrum", "method": {"name": "harmonic phonons by finite displacements in r²SCAN", "program": "The DFT code for the forces and phonopy 4.13 for the interpolation, with our own scripts for the force constants and sums", "known_error": "In our tests of r²SCAN on insulators without moments, the highest optical frequency at Γ, without any longitudinal shift, was typically 1.3% from the measured one (91 crystals) and the entropy at 298 K 1.2% (62), with nine in ten within about 6 and 4%, but one soft polar mode was 30% too low."}, "notes": ["The force constants are from frozen waves at 6 distinct wavevectors, on a superlattice that is at least 12 Å across.", "The LO–TO splitting is from Born charges and ε∞ found by perturbation theory with r²SCAN.", "The optical frequencies at Γ are without the shift of the longitudinal modes.", "The sums over the modes are given whether or not the crystal survives to each temperature, and leave out anharmonicity and thermal expansion.", "An instability between the calculated wavevectors could be missed, as could a weak one to a uniform strain.", "The Debye temperature is that of a Debye spectrum with the same mean frequency, and can lie far from the usual one, which rests on the sound waves.", "The dispersion's lines are in the reciprocal axes of the conventional cell, and run from Γ up to the wave that doubles the primitive cell. A point with * is interpolated, which is least sure for the lowest branches, and can make a real mode imaginary. At ζ = 0 the longitudinal modes have their shift for that direction.", "The values leave out spin–orbit coupling.", "The remaining notes are on the crystal's structure and ground state.", "In an intermetallic compound, boride, carbide or silicide of a transition metal, the gap in r²SCAN can be too wide as well as too narrow.", "With spin–orbit coupling a gap in r²SCAN is usually too narrow, so it needn't be nearer the real one than the gap without."], "caution": "The crystal's structure or ground state is in some doubt; see the notes after the results.", "structure": {"cell": {"a": 6.225}, "sites": [["Hf", "4a", 0, 0, 0], ["Au", "4c", 0.25, 0.25, 0.25], ["Ga", "4b", 0.5, 0.5, 0.5]], "relaxed_in": "r²SCAN", "starting_structure": "a calculated one from the Alexandria database"}, "values": {"has_imaginary_modes": false, "highest_frequency_cm-1": 194, "optical_frequencies_at_gamma_cm-1": [157, 157, 157, 175, 175, 175], "highest_longitudinal_frequency_at_gamma_cm-1": 184, "frequencies_at_zone_boundary_cm-1": {"L": [65, 65, 119, 146, 146, 160, 179, 183, 183], "X": [86, 86, 115, 132, 132, 137, 191, 191, 194]}, "dispersion_cm-1": {"(ζ, 0, 0)": {"ζ = 0": [0, 0, 0, 157, 157, 159, 175, 175, 184], "ζ = 1/4*": [32, 32, 50, 153, 153, 155, 178, 178, 185], "ζ = 1/2": [58, 58, 92, 144, 146, 146, 184, 184, 188], "ζ = 3/4*": [78, 78, 113, 136, 137, 137, 189, 189, 191], "ζ = 1": [86, 86, 115, 132, 132, 137, 191, 191, 194]}, "(ζ, ζ, 0)": {"ζ = 0": [0, 0, 0, 157, 157, 159, 175, 175, 184], "ζ = 1/4*": [31, 45, 75, 148, 153, 155, 178, 179, 187], "ζ = 1/2": [61, 80, 113, 132, 145, 160, 176, 183, 191], "ζ = 3/4*": [80, 91, 115, 122, 136, 154, 184, 188, 192], "ζ = 1": [86, 86, 115, 132, 132, 137, 191, 191, 194]}, "(ζ, ζ, ζ)": {"ζ = 0": [0, 0, 0, 157, 157, 159, 175, 175, 184], "ζ = 1/8*": [22, 22, 50, 155, 155, 156, 176, 176, 185], "ζ = 1/4*": [43, 43, 93, 149, 151, 151, 179, 179, 186], "ζ = 3/8*": [59, 59, 117, 147, 147, 151, 182, 182, 184], "ζ = 1/2": [65, 65, 119, 146, 146, 160, 179, 183, 183]}}, "density_of_states": {"bin_width_cm-1": 10, "percent_of_modes": [0, 0, 0, 1, 1, 2, 5, 7, 5, 2, 1, 8, 4, 8, 10, 8, 3, 7, 20, 7]}, "mean_frequency_cm-1": 137, "mean_frequency_by_element_cm-1": {"Hf": 130, "Au": 121, "Ga": 161}, "debye_temperature_of_the_mean_frequency_K": 263, "widest_gap_cm-1": 12, "branch_groups": [{"branches": 6, "range_cm-1": [0, 163], "kinetic_energy_percent": {"Hf": 40, "Au": 38, "Ga": 22}}, {"branches": 3, "range_cm-1": [175, 194], "kinetic_energy_percent": {"Ga": 55, "Au": 24, "Hf": 21}}], "zero_point_energy_meV_per_atom": 25.5, "vibrational_free_energy_meV_per_atom": {"50 K": 25, "100 K": 20, "200 K": -2, "298 K": -36, "600 K": -183, "1000 K": -437}, "vibrational_entropy_J_per_K_mol_atoms": {"50 K": 4.3, "100 K": 13.7, "200 K": 28.1, "298 K": 37.5, "600 K": 54.6, "1000 K": 67.2}, "isochoric_heat_capacity_J_per_K_mol_atoms": {"50 K": 8.8, "100 K": 18.0, "200 K": 22.8, "298 K": 24.0, "600 K": 24.7, "1000 K": 24.9}, "isochoric_specific_heat_at_298_K_J_per_g_K": 0.162, "mean_on_site_force_constant_N_per_m": {"Hf": 197, "Au": 196, "Ga": 111}, "rms_displacement_along_one_axis_at_298_K_Å": {"Hf": 0.068, "Au": 0.07, "Ga": 0.077}, "rms_displacement_along_one_axis_at_0_K_Å": {"Hf": 0.029, "Au": 0.029, "Ga": 0.04}}, "ground_state": {"method": "r²SCAN", "program": "dft", "energy_above_hull_meV_per_atom": 15, "magnetic_order": "none"}, "notes_on_the_results": {"notes": ["The zone's boundary is listed only where a wave doubles the cell. The softest mode there has 54% of its kinetic energy on Au and 39% on Hf, and moves the atoms mostly across the wavevector. Au moves furthest.", "The remaining notes are on the crystal's structure and ground state.", "The crystal lies 15 meV per atom above another structure of this formula, one from our own calculations in space group P6_3mc."]}, "run_times": {"this_property": ["r²SCAN single point, 3 runs (3 atoms, 1,024 k-points): 10 to 36 s each on 4 vCPUs (AMD EPYC), summing to 81 s.", "r²SCAN single point, 12 runs: from 18 s (6 atoms, 512 k-points) to 59 s (12 atoms, 256 k-points) on 16 vCPUs (AMD EPYC), summing to 6.1 min.", "r²SCAN DFPT permittivity and Born charges with their ground state (3 atoms, 7×7×7 k-mesh, 10×10×10 k-mesh for the density and further k-points of its own for the field's response): 31 s on 4 vCPUs (AMD EPYC).", "phonopy, phonon spectrum and thermal properties from given force constants (3 atoms): 1 s on 4 vCPUs (AMD EPYC).", "phonopy, phonon density of states from given force constants (3 atoms): 2 s on 4 vCPUs (AMD EPYC).", "phonopy, phonon dispersion from given force constants (3 atoms): 2 s on 4 vCPUs (AMD EPYC).", "Together these used 1.8 vCPU-hours."]}}